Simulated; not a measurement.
{"formula": "SnWO4", "space_group": "P2_13", "property": "Mössbauer parameters", "of": {"nucleus": "119Sn"}, "method": {"name": "r²SCAN", "program": "dft", "known_error": "In our tests its isomer shifts missed 27 measured ones by 0.12 mm/s on average, and its splittings were typically a quarter off, and too large for tin(II)."}, "notes": ["The parameters are for atoms at rest. Velocities are for the γ ray of 23.87 keV. The splitting has the sign of eQVzz, for the excited level's tabulated quadrupole moment Q of −132 mb (Stone, IAEA, INDC(NDS)-0833, 2021).", "The isomer shift is against CaSnO₃ or SnO₂, from the density at the nucleus by a straight line that is fitted to the measured shifts of 27 sites. How well it ranks similar crystals hasn't been tested.", "Spin–orbit coupling is left out, which can move the gradients at and beside Sn and W. In our tests it moved some heavy elements' by next to nothing, and Bi's in Bi₂Se₃ by over half.", "The remaining notes are on the crystal's structure and ground state.", "A real form can lie above another if it is made at high pressure or temperature. DFT can also misrank two forms, as r²SCAN puts rutile above anatase, and hcp Co above bcc.", "In a wide-gap oxide of Ti, V, Nb, Ta, Mo or W, the gap in r²SCAN is typically 0 to 15% below the measured edge of absorption, by our tests.", "With spin–orbit coupling a gap in r²SCAN is usually too narrow, so it needn't be nearer the real one than the gap without."], "values": {"sites": {"Sn": {"isomer_shift_mm_per_s": 3.53, "quadrupole_splitting_mm_per_s": 1.75, "Vzz_1e21_V_per_m2": -21.1, "asymmetry": 0, "Vzz_axis": "along ⟨111⟩"}}}, "structure": {"cell": {"a": 7.361}, "sites": [["Sn", "4a", 0.3374, 0.3374, 0.3374], ["W", "4a", 0.6637, 0.6637, 0.6637], ["O", "4a", 0.8017, 0.8017, 0.8017], ["O", "12b", 0.0495, 0.3648, 0.2754]], "relaxed_in": "r²SCAN", "starting_structure": "a calculated one from the Open Quantum Materials Database"}, "ground_state": {"method": "r²SCAN", "program": "dft", "energy_above_hull_meV_per_atom": 28, "magnetic_order": "none"}, "notes_on_the_results": {"notes": ["By Löwdin's projections, Sn's valence shell holds 1.75 s and 1.25 p electrons, of which the p orbital along the axis of Vzz holds 0.57 electrons, and the two across it 0.34 each on average. These counts move charge from anions to cations, so they compare only between sites with like neighbours, and to about 0.03 electron. In our tests such counts followed large changes of a gradient, but not always those of about 10%. In a few test crystals an s electron was worth about +3.6 mm/s of shift, and a p electron −0.4.", "The remaining notes are on the crystal's structure and ground state.", "Another structure of this formula, a measured one (COD 9007595) in space group Pnna, lies 26 meV per atom below the crystal."]}, "run_times": {"this_property": ["r²SCAN single point with electric field gradients (24 atoms, 5×5×5 k-mesh): 13 s on 4 vCPUs (AMD EPYC).", "r²SCAN single point (24 atoms, 5×5×5 k-mesh): 22 s on 4 vCPUs (AMD EPYC).", "Together these used 2.3 vCPU-minutes."]}}